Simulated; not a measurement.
{"film": "amorphous InGaZnO₄ of low density (5.24 g/cm³)", "defect": "an oxygen vacancy", "method": "Plane-wave PAW DFT in VASP 6.6.1, with the potentials In_d, Ga_d_GW, Zn, O and H, at 450 eV, in a periodic amorphous cell of about 72 metal atoms, made self-consistent at the one k-point (¼, ¼, ¼). Each run begins with a rough one in PBEsol, which in a charged cell gives a BRMIX warning, as it starts from neutral atoms. Every run is a single point at a structure that r²SCAN relaxed in our DFT code, in a cell that a learned potential had quenched. A defect's structure is a minimum from a search about one site. It needn't be the lowest there, nor its charge the stable one. The cell has one defect for about 100 O, and a uniform background cancels any charge. Its O are matched to the perfect film's by the least movement, which also names any vacant site, and a distance from the defect is from the nearest of that site and its H. r²SCAN and LAK are meta-GGAs, and HSE06 is a screened hybrid. A shift is a core electron's binding energy, as XPS sees it, less its element's mean in the perfect cell. An initial-state shift has no hole, and is that of the depth of r²SCAN's 1s level, for the metals too. A shift with the hole comes from the cost in total energy of taking an electron from one atom's O 1s, In 3d, Ga 2p or Zn 2p shell and out of the cell, while the valence electrons relax, without spin, and the atoms and the other core electrons are held. That cost less the 1s level's depth is set against its mean over eight O, or two atoms of that metal, drawn at random from the perfect cell, and the difference is added to the initial-state shift. A defect's cell is aligned with the perfect one on the levels of the half of the atoms that lie furthest from the defect. The atoms described are any hydroxyl's O, the nearest metal to any H on metal and, where electrons are trapped, the nearby metal or pair of metals whose spheres gain most s electrons in r²SCAN. Beside an H, those must also match the metals that hold the electrons in our DFT code. If that leaves no O or no metal, the most changed one is added, which is that within 4 Å whose 1s level the defect moves most, up or down. In, Ga and Zn count as bonded to O within 2.65, 2.35 and 2.5 Å, and to H within 2.45, 2.2 and 2.25, and H to O within 1.3.", "film's_making": "The film is modelled by 8 cubic, periodic and stoichiometric cells of 168 atoms, with no surface and no hydrogen of their own. A learned potential cooled each from a melt, at 10 K/ps from 1,900 to 700 K, in a swollen box that it then released, which left it less dense, with wider voids. r²SCAN relaxed the cells to zero pressure, though a cube keeps a shear stress of about 1 GPa, and aged them: it put a vacancy (neutral, and +2) or a proton at each O, or a hydride beside each metal atom, relaxed, undid that and relaxed again, and kept any form that was over 0.04 eV lower with no O–O or metal–metal bond. A wider search can still find lower ones. A sputtered or ALD film isn't made so, and its structure may differ.", "known_errors": "An initial-state shift can have the wrong sign beside a defect: in our first 450 or so defects, r²SCAN's hole added 0.4 to 1.0 eV at a hydroxyl, and took 0.3 to 1.0 eV from a metal with trapped electrons, 0.2 ± 0.1 from a hydride's metal and 0.1 ± 0.2 from an O beside a vacancy. Beside a charged defect that was alone, with no free carriers, the shifts would be roughly 0.2 eV higher for each positive charge and lower for each negative one, which can be 100% of them, and that isn't added. The few drawn atoms leave the zero of the shifts with a hole unsure by about 0.04 eV, or 8% of a shift of 0.5 eV. In five defects' cells, a cutoff of 600 eV or four k-points moved r²SCAN's shifts by at most 0.01 eV, or 2% of their mean size. Between gases, such shifts were within about 5% of those of PySCF with all electrons, though each metal had only two or three gases. No larger cell was tried, and no second code has repeated a film.", "lab_check": "Against hydroxyls' measured O 1s shifts in eight crystalline hydroxides and oxyhydroxides, r²SCAN's were 14% (0.16 eV) off on average, mostly too small, which passes our bar of 25%. LAK's and HSE06's were 12% off. In amorphous InGaZnO₄, ZnGa₂O₄ and ZnAl₂O₄, seven separations of O 1s from a metal's line, less the same in that metal's own oxide, were 92% (0.23 eV) off in r²SCAN, which misses that bar, though the sources themselves scatter by 0.1 to 0.3 eV. The shifts of metal–metal bonds in GaSe and InSe had the right sign and were 33% too small, but are too few for a test. No shift at a vacancy or a hydride was checked.", "series": "XPS shifts: oxygen vacancies in amorphous InGaZnO₄ of low density (5.24 g/cm³)", "cell": {"name": "cell 7, site 163", "atoms_with_no_defect": "In24 Ga24 Zn24 O96", "side_Å": 13.43, "film's_density_g/cm³": 5.24}, "charge": "+2", "metals_about_the_vacant_site_in_the_perfect_film": "InGaZn", "atoms_within_4_Å_of_the_defect_or_described_below,_by_their_numbers_in_this_cell,_xyz_in_Å": "the vacant site: 0.00 0.00 0.00; O 90: -0.53 0.62 1.44; Ga 43: 1.14 1.37 1.04; O 86: 2.21 0.62 -0.33; In 4: 1.52 -0.77 -1.68; Zn 48: -1.78 -1.29 -1.05; O 115: -0.27 -1.68 -2.12; O 113: -2.77 0.27 -0.40; Zn 61: -2.13 1.54 1.04; In 3: 0.25 -0.43 3.19; O 154: 1.89 0.68 2.56; O 138: 1.00 0.62 -3.16; O 92: 1.05 3.15 0.81; O 89: -1.89 -2.87 0.11; O 103: -1.60 3.18 -0.34; O 161: -2.08 0.55 -3.01; In 5: -2.53 2.10 -1.76; O 147: -0.50 -2.42 3.06", "about_this_form": ["The perfect film here is a lower form of the cell, to which the search for this defect led, though the drawn atoms are the first form's."], "atoms": [{"line": "O 1s of atom 86", "is": "the most changed O within 4 Å", "neighbours_(and_how_many_O_each_metal_has)": "Ga at 1.90 Å (4 O), Ga at 1.93 Å (5 O), In at 2.06 Å (4 O)", "from_the_defect_Å": 2.32, "in_the_perfect_film": "Ga at 1.82 Å (5 O), Ga at 1.89 Å (4 O), In at 2.09 Å (5 O)", "moved_from_there_Å": 0.32, "initial-state_shift_in_r²SCAN_eV": 0.51, "of_which_the_change_from_the_perfect_film_eV": 0.96, "shift_with_the_hole_eV": {"r²SCAN": 0.42, "LAK": 0.44, "HSE06": 0.43}}, {"line": "In 3d of atom 4", "is": "the most changed metal within 4 Å", "neighbours": "O at 2.02, 2.06, 2.06 and 2.09 Å; nearest metal Ga at 3.29 Å", "from_the_defect_Å": 2.39, "in_the_perfect_film": "O at 2.05, 2.09, 2.12, 2.15 and 2.15 Å; nearest metal Ga at 2.98 Å", "moved_from_there_Å": 0.25, "initial-state_shift_in_r²SCAN_eV": 0.32, "of_which_the_change_from_the_perfect_film_eV": 0.83, "shift_with_the_hole_eV": {"r²SCAN": 0.34, "LAK": 0.31, "HSE06": 0.39}}], "other_atoms_within_4_Å": {"columns": "the atom (and its neighbours), its distance from the defect in Å, its initial-state shift in r²SCAN, and the change in that from the perfect film, in eV", "rows": ["O 90 (InGaZn, was In2Zn) 1.66 0.00 0.18", "Ga 43 (4 O) 2.06 -0.31 0.31", "Zn 48 (4 O) 2.44 0.31 0.52", "O 115 (In2Zn, was In2GaZn) 2.72 0.16 0.32", "O 113 (In2Zn2) 2.81 0.12 -0.16", "Zn 61 (4 O, was 3 O) 2.83 0.46 -0.12", "In 3 (5 O) 3.23 0.01 0.04", "O 154 (InGaZn) 3.26 -0.45 -0.04", "O 138 (InGaZn) 3.37 0.18 0.51", "O 92 (In2Ga) 3.41 -0.34 -0.01", "O 89 (GaZn2) 3.44 -0.31 -0.14", "O 103 (In2Zn2, was In2Zn) 3.57 -0.17 0.20", "O 161 (InGaZn) 3.70 0.22 0.14", "In 5 (5 O) 3.73 0.12 0.03", "O 147 (In2Zn2) 3.94 0.32 -0.02"]}, "initial-state_shifts_in_r²SCAN_of_the_cell's_95_O": {"mean_change_from_the_perfect_film_of_the_11_within_4_Å_eV": 0.17, "greatest_eV": {"here": 1.36, "at_the_same_sites_in_the_perfect_film": 1.35}, "number_over_+0.8_eV": {"here": 3, "at_the_same_sites_in_the_perfect_film": 2}}, "rough_addition_to_the_shifts_beside_the_defect_if_it_were_alone,_with_no_background_or_free_carriers,_as_a_point_charge_in_the_film's_calculated_static_permittivity_eV": 0.5, "mean_seconds_for_one_hole_on_16_vCPUs,_with_the_last_two_starting_from_r²SCAN's_orbitals": {"the start in PBEsol": 260, "r²SCAN": 465, "LAK": 587, "HSE06": 2778}, "run_times": ["r²SCAN ground state, with core levels and field gradients, in VASP, 2 runs (167 to 168 atoms): 784 to 815 s each on 16 vCPUs (AMD EPYC).", "single points with a core hole in r²SCAN, then LAK, then HSE06, in VASP, 2 runs (167 atoms): 3,812 to 4,373 s each on 16 vCPUs (AMD EPYC, Intel Xeon).", "LAK ground state, with core levels and field gradients, in VASP (167 atoms): 794 s on 16 vCPUs (Intel Xeon).", "HSE06 ground state, with core levels and field gradients, in VASP (167 atoms): 3,893 s on 16 vCPUs (Intel Xeon)."]}